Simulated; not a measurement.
{"formula": "Rb3AgF6", "space_group": "P2_1/c", "property": "orbital make-up of the electronic states", "method": {"name": "r²SCAN, with Löwdin's projections of the states", "program": "our DFT code", "known_error": "In our tests on 61 crystals, our DFT code and VASP agreed within 0.05 eV on a centre and 1 point on a share nine times in ten, but another choice of orbitals often changes a share by 10 to 60% of itself, and typically moves a centre by 0.1 eV, or by 0.3 for an early metal's d and 0.7 for a metal's p."}, "notes": ["Our DFT code projects the states on free atoms' orbitals, made orthogonal by Löwdin's method, and our own script averages over energy, so counts and shares are approximate.", "A shell's centre is the mean energy of the middle 80% of its filled states, over all its element's atoms, and its marks are the means around their 10% and 90% points. Its count includes its share of the bonds, so a formally empty shell has one too.", "What a shell has below the lowest energy that is counted, as in the 2s bands of N, O and F, is left out, so its count can be short.", "Energies are from the valence-band top, and states are counted down to −12 eV, or −17 for Rb 4p. A shell may have gaps between its marks, so its centre is a mean and needn't be a level. Weight in a distant band can pull a mark far out, and the centre too.", "The shares of the highest filled and the lowest empty state are means over any states that are degenerate with them. Those within 0.3 eV can differ, since a flatter band nearby can outweigh that state.", "The rest of the states lies in shells that aren't named, such as most elements' outer s, or in no orbital, as between the atoms. Most metals' empty p shells aren't projected on, so their neighbours' counts and shares take in part of that weight.", "These states are calculated without spin–orbit coupling, which would split Rb 4p.", "The remaining notes are on the crystal's structure and ground state.", "r²SCAN can choose the wrong magnetic order, or give one to a crystal that really has none."], "caution": "The crystal's structure or ground state is in some doubt; see the notes after the results.", "structure": {"cell": {"a": 6.416, "b": 6.67, "c": 11.158, "beta": 124.8}, "sites": [["Rb", "2a", 0, 0, 0], ["Rb", "4e", 0.2653, 0.0526, 0.7498], ["Ag", "2d", 0.5, 0, 0.5], ["F", "4e", 0.1921, 0.0383, 0.2848], ["F", "4e", 0.2806, 0.6747, 0.0427], ["F", "4e", 0.3894, 0.2426, 0.0568]], "relaxed_in": "r²SCAN", "starting_structure": "a calculated one from the Alexandria database"}, "values": {"filled_shells": {"Rb 4p": {"electrons_per_atom": 6.0, "centre_eV": -8.06, "lower_mark_eV": -8.3, "upper_mark_eV": -7.8}, "Ag 4d": {"electrons_per_atom": 8.9, "centre_eV": -3.42, "lower_mark_eV": -5.2, "upper_mark_eV": -0.6}, "F 2p": {"electrons_per_atom": 5.7, "centre_eV": -2.06, "lower_mark_eV": -4.0, "upper_mark_eV": -1.1}}, "shares_within_0.3_eV_of_the_valence_band_top_percent": {"F 2p": 61, "Ag 4d": 37, "the rest": 3}, "shares_within_0.3_eV_of_the_conduction_band_bottom_percent": {"F 2p": 49, "Ag 4d": 48, "the rest": 3}, "shares_of_the_highest_filled_state_percent": {"F 2p": 61, "Ag 4d": 37, "the rest": 3}, "shares_of_the_lowest_empty_state_percent": {"F 2p": 49, "Ag 4d": 47, "the rest": 4}}, "ground_state": {"method": "r²SCAN", "program": "our DFT code", "energy_above_hull_meV_per_atom": 0, "magnetic_order": "antiferromagnetic"}, "notes_on_the_results": {"notes": ["The highest energy at which Rb 4p holds most of the states is −7.75 eV, and the next band begins 2.25 eV above that.", "The remaining notes are on the crystal's structure and ground state.", "Without a U, the gap in r²SCAN of a compound with moments on an open d shell can be several times too narrow."]}, "run_times": {"this_property": ["Our DFT code, r²SCAN single point with density of states (40 atoms, 36 k-points, 324-point k-mesh for the density of states, spin-polarised): 8.5 min on 16 vCPUs (Intel Xeon)."]}}